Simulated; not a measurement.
{"property": "capture of carriers at a defect's level", "host": "4H-SiC", "formula": "SiC", "space_group": "P6_3mc", "defect": "Mg on a site of Si next to vanadium (V, which isn't a vacancy) on a site of Si", "symbol": "Mg_Si–V_Si", "level": "(0/-1)", "lies_on": "the hexagonal site of Si and the quasi-cubic site of Si", "series": ["Capture at the levels of Mg_Si–V_Si in 4H-SiC", "Capture at the (0/-1) level of Mg_Si in 4H-SiC, alone and with a neighbouring defect", "Capture at the (0/-1) level of V_Si in 4H-SiC, alone and with a neighbouring defect"], "method": "Every value is calculated by DFT, and not measured, in our plane-wave PAW DFT code. Each is under its method's name: the screened hybrid HSE06; DD-r²SCAN, which is r²SCAN with a share of 1/ε∞ = 0.151 of unscreened exact exchange; the middle-range hybrid HISS; or plain r²SCAN, whose gap is too narrow. The cell has 160 sites, on r²SCAN's lattice, with a shifted 2×2×2 k-mesh and smooth cutoffs centred on 390 eV (HSE06, DD-r²SCAN, HISS and r²SCAN). Each charge's start came from a search of many sites, shapes and spins in r²SCAN and HSE06, on an earlier build. HSE06 relaxed those starts. To find two states that a downhill path joins, one charge's structure is then given the other charge and relaxed. Each method relaxed both states at those spins, and followed each along the line through the minima, with closed shells kept unpolarised. Lower electronic states were searched for at both minima's structures, and not at the other points. The points take a looser SCF tolerance than the default, which moved a test's energy by under 0.2 meV. Where the carrier leaves its orbital on the defect, the difference of the two curves is extended as a straight line. Levels have Kumagai and Oba's correction (Phys. Rev. B 89, 195205), and count from that method's own band edges. The ions beyond the cell are added, as a second vibration that a point charge displaces, to the relaxation energies, Huang–Rhys factors, light, barriers and cross-sections. Cross-sections follow Alkauskas, Yan and Van de Walle (Phys. Rev. B 90, 075202), on each method's anharmonic curves. All take HSE06's electron–phonon coupling with the bands within 26 meV of the edge, uncorrected for the cell's charge, and a point charge's Sommerfeld factor at HSE06's harmonic mean mass. That analysis is by our own code. There is no spin–orbit coupling, dispersion term, vibrational entropy or narrowing of the gap by vibrations.", "lab_check": {"result": "This kind missed most of the marks that were set before it was compared with measurements. Only its levels passed. The figures are HSE06's, mostly for Si, Ge and GaN, and no gate oxide or silicon nitride was checked.", "levels": "Passed in HSE06 and DD-r²SCAN, and missed in the other two. 55 of 57 were found, and missed by 0.13 eV on average (10% of the gap), and by up to 0.67. DD-r²SCAN's missed by 0.13, HISS's by 0.18 and r²SCAN's by 0.28. Differences within a host missed by 0.14 eV, which is 90% of their mean size, though those over 0.2 eV had the right sign in 93% of pairs. The only three in oxides (Ga₂O₃ and ZnO) were all about 0.4 eV too shallow (34 to 71% of their depth). HSE06's gaps of GaN and AlN are 8% too narrow, and the other hybrids' 5 to 16% too wide. Oxides' gaps may be further off.", "relaxation_energies": "Missed. 20 were too large by 0.17 eV on average (53% of the measured mean), as an offset and not a factor, and the other hybrids' were larger still. In GaN about 0.07 eV of that comes from how the measured ones are defined. Changes within a host were good to 28%, and those over 0.1 eV had the right sign in 96% of pairs. Ten phonon energies were 37% too low, largely as they leave out the ions beyond the cell.", "light": "Missed. All 16 energies were too low, by 0.45 eV on average (17%; DD-r²SCAN's missed by 12% and HISS's by 11%) and by up to 1.3 in ZnO, though changes over 0.2 eV within a host all had the right sign. Ten widths in GaN were within 11% on average, but their order was unreliable.", "cross_sections": "Missed badly. 30 of 44 got a value. The 16 that release under three times their relaxation energy were off by a median factor of 10, and by up to 10⁵. The other 14 were off by a median factor of about 6,000, and by up to 10¹⁰ or more, nearly all too low, as were all 7 at attractive centres.", "barriers": "Missed. The cross-sections' own had a value for only 11, which missed by 0.02 eV on average, or as much as their size. Of the 16 classical barriers on the curves, 8 were under 0.1 eV, and the rest were 0.12 to 2.3 eV. So a high barrier or a small cross-section here doesn't show that the real capture is slow."}, "known_error": "A random sample, of 69 levels of 25 defects, was repeated in HSE06 in a cell about twice as large, at one k-point. In gaps over 2 eV the levels moved by 0.3% of the gap on average, the relaxation energies by 1.5% of their mean and the barriers by 5% of theirs. In narrower gaps those were 1.3%, 7% and 27%, the last mostly in a few cases. Cross-sections typically moved under twofold, but at worst by over 10⁵ (in Ge). By the later, fuller set of those repeats, about one in nine distances between the minima, and one in seven Huang–Rhys factors, moved by 10% or more. Searching 26 crossings in all coordinates changed their barriers by about 20% of their mean, and lowered 5 by over 0.1 eV. In a small cell, VASP's HSE06 repeated 172 sums of the two relaxation energies to 0.3% of their mean in the wider gaps, and to 0.5% in the narrower. In one more it ended in another electronic state, and was 55% higher. A barrier that rests on an extended curve is rough. Searching 61 defects again, with three times the random moves, found a lower state at 7 of their 183 stable charges (4%).", "definitions": "Q is the mass-weighted distance along the straight line from the higher charge's minimum (x = 0) to the lower's (x = 1). A charge's relaxation energy is its energy at the other's structure above its own minimum. Its phonon energy is from the cell's curvature along Q about that minimum, and its Huang–Rhys factor counts the phonons in its relaxation. A barrier on the curves is the least classical energy at which the two states meet, with the carrier at its band's edge. Tunnelling or a crossing off the line can make a real activation energy far lower, and a repulsive centre's field adds to it. Marcus's is (released − λ)²/4λ, for the mean relaxation energy λ, where the two are within twofold. A capture is inverted if it releases more than the final charge's relaxation energy. Light's energies are vertical ones, between the level and that band's edge. They're given where they lie in the gap and both charges keep the carrier on the defect, and don't show that it glows. A width is at half height, for a Gaussian. It takes one vibration along the line for all those in the cell, and so is narrower than they would give wherever soft and stiff ones both take part. A cross-section is for direct capture by many phonons alone, into one final structure, and is the coefficient over √(3kT/m), with the density-of-states mass. It leaves out capture through excited or hydrogen-like states, other vibrations, Auger capture and light, so a real one can be far larger. The carrier is taken to be in its band, though many oxides trap holes by themselves. A host's atom between the sites, with an empty site beside it, has sometimes just swung aside by about 1 Å, with its bonds whole. A small v is a vacancy.", "band_gap_eV": {"HSE06": 3.14, "DD-r²SCAN": 3.5, "HISS": 3.68, "r²SCAN": 2.61}, "level_above_valence_band_eV": {"HSE06": 0.72, "DD-r²SCAN": 0.88, "HISS": 0.98, "r²SCAN": 0.47}, "distance_between_the_minima_u½Å": {"HSE06": 0.75, "DD-r²SCAN": 0.77, "HISS": 0.85, "r²SCAN": 0.55}, "longest_move_of_an_atom_Å": {"HSE06": 0.07, "DD-r²SCAN": 0.07, "HISS": 0.08, "r²SCAN": 0.05}, "part_of_each_relaxation_energy_from_ions_beyond_the_cell_eV": 0.09, "states": [{"charge": 0, "net_spin_μB": 1, "structure_in_HSE06": "One V lies on a 4-fold site of Si, with 4 C at 1.82 to 1.93 Å. One Mg lies on a 4-fold site of Si, with 4 C at 2.06 to 2.18 Å. Those two atoms are 3.07 Å apart.", "relaxation_energy_eV": {"HSE06": 0.31, "DD-r²SCAN": 0.33, "HISS": 0.44, "r²SCAN": 0.19}, "phonon_energy_meV": {"HSE06": 59, "DD-r²SCAN": 61, "HISS": 64, "r²SCAN": 55}, "Huang_Rhys_factor": {"HSE06": 4.4, "DD-r²SCAN": 4.7, "HISS": 6.1, "r²SCAN": 2.5}}, {"charge": -1, "net_spin_μB": 0, "structure_in_HSE06": "One V lies on a 4-fold site of Si, with 4 C at 1.81 to 1.94 Å. One Mg lies on a 4-fold site of Si, with 4 C at 2.07 to 2.17 Å. Those two atoms are 3.10 Å apart.", "relaxation_energy_eV": {"HSE06": 0.38, "DD-r²SCAN": 0.41, "HISS": 0.5, "r²SCAN": 0.25}, "phonon_energy_meV": {"HSE06": 68, "DD-r²SCAN": 69, "HISS": 70, "r²SCAN": 67}, "Huang_Rhys_factor": {"HSE06": 5.1, "DD-r²SCAN": 5.5, "HISS": 6.6, "r²SCAN": 3.1}}], "electron_capture": {"reaction": "Mg_Si–V_Si(0) + e⁻ → Mg_Si–V_Si(-1)", "centre": "neutral", "energy_released_eV": {"HSE06": 2.42, "DD-r²SCAN": 2.62, "HISS": 2.71, "r²SCAN": 2.13}, "barrier_rests_on_an_extended_curve_in": "r²SCAN", "barrier_on_the_curves_eV": {"DD-r²SCAN": "over 2.5", "HISS": "over 2.5", "r²SCAN": "over 2.5"}, "Marcus's_barrier_eV": {"HSE06": "over 2.5", "DD-r²SCAN": "over 2.5", "HISS": "over 2.5", "r²SCAN": "over 2.5"}, "emitted_light_eV": {"HSE06": 2.03, "DD-r²SCAN": 2.21, "HISS": 2.21, "r²SCAN": 1.88}, "its_width_at_0_K_eV": {"HSE06": 0.42, "DD-r²SCAN": 0.43, "HISS": 0.47, "r²SCAN": 0.36}, "absorbed_light_that_frees_the_carrier_eV": {"HSE06": 2.72, "DD-r²SCAN": 2.95, "HISS": 3.14, "r²SCAN": 2.32}, "doubts_on_the_cross_section": "In HSE06 the capture releases over three times its relaxation energy, where one vibration gives far too little, and other routes usually take over.", "direct_multiphonon_cross_section_at_300_K_cm²": {"HSE06": "under 1e-24", "DD-r²SCAN": "under 1e-24", "HISS": "under 1e-24", "r²SCAN": "under 1e-24"}, "in_HSE06": {"coupling_eV_per_u½Å": 0.019, "coupling_taken_at": "Mg_Si–V_Si(-1)", "Sommerfeld_factor_at_300_K": 1.0}}, "hole_capture": {"reaction": "Mg_Si–V_Si(-1) + h⁺ → Mg_Si–V_Si(0)", "centre": "attractive", "energy_released_eV": {"HSE06": 0.72, "DD-r²SCAN": 0.88, "HISS": 0.98, "r²SCAN": 0.47}, "barrier_rests_on_an_extended_curve_in": "HSE06, DD-r²SCAN and HISS", "Marcus's_barrier_eV": {"HSE06": 0.1, "DD-r²SCAN": 0.17, "HISS": 0.14, "r²SCAN": 0.08}, "emitted_light_eV": {"HSE06": 0.42, "DD-r²SCAN": 0.55, "HISS": 0.54, "r²SCAN": 0.29}, "its_width_at_0_K_eV": {"HSE06": 0.33, "DD-r²SCAN": 0.34, "HISS": 0.4}, "absorbed_light_that_frees_the_carrier_eV": {"HSE06": 1.11, "DD-r²SCAN": 1.29, "HISS": 1.48, "r²SCAN": 0.72}, "doubts_on_the_cross_section": "A value over 2.6e-14 cm² passes what s-wave scattering allows at 300 K, so it only shows that the capture is very fast.", "direct_multiphonon_cross_section_at_300_K_cm²": {"HSE06": 3.5e-14, "DD-r²SCAN": 9.2e-15, "HISS": 2.3e-14, "r²SCAN": 4.6e-14}, "its_range_among_the_hybrids_in_decades": 0.6, "in_HSE06": {"coupling_eV_per_u½Å": 0.11, "coupling_taken_at": "Mg_Si–V_Si(0)", "Sommerfeld_factor_at_300_K": 13.0, "coefficient_at_300_K_cm³_per_s": 3.2e-07, "cross_section_cm²": {"150 K": 6.1e-14, "450 K": 2.9e-14}, "its_activation_energy_near_300_K_eV": -0.02}}, "agreement_between_methods": {"the_level_lies": {"in the gap's lower half": "HSE06, DD-r²SCAN, HISS and r²SCAN"}, "the_lower_barrier_on_the_curves_is": {"the hole's": "HSE06, DD-r²SCAN, HISS and r²SCAN"}, "the_electron's_capture_is": {"inverted": "HSE06, DD-r²SCAN, HISS and r²SCAN"}, "the_hole's_capture_is": {"inverted": "HSE06, DD-r²SCAN, HISS and r²SCAN"}, "range_of_λ_among_the_hybrids_as_percent_of_its_mean": 31}, "atoms_in_HSE06": {"orbital_that_takes_the_carrier": "By Löwdin's projections at x = 0.5 and one k-point, which can make like atoms differ, it has 45% on C7 (mostly p), 8% on C6 (mostly p), 7% on C5 (mostly p), 6% on C9 (mostly p) and 5% on C10 (mostly p), and 7% on the half of the atoms that is furthest from the defect.", "bonds_and_near_distances_that_change_most_Å_from_0_to_-1": ["C7–Mg1 2.180 → 2.075", "C7–Si3 1.855 → 1.810", "C7–Si1 1.854 → 1.810", "Si2–C7 1.865 → 1.827", "C1–Mg1 2.137 → 2.172", "C8–Si1 1.873 → 1.897"], "columns": "atom | place at x = 0, in Å from the defect's middle | move to x = 1, in Å | moments at x = 0 and 1, in μB | Bader charges likewise", "nearest_atoms": ["V1 | 0.00 -0.87 1.27 | 0.00 0.00 -0.01 | 0.01 0.00 | 1.71 1.70", "Mg1 | 0.00 0.87 -1.27 | 0.00 0.03 -0.03 | 0.06 0.00 | 1.63 1.64", "C1 | 0.00 0.91 0.87 | 0.00 -0.01 0.01 | 0.00 0.00 | -2.28 -2.25", "C2 | -1.58 -1.76 0.62 | -0.01 -0.01 0.00 | 0.00 0.00 | -2.48 -2.49", "C3 | 1.58 -1.76 0.62 | 0.00 0.00 0.00 | 0.00 0.00 | -2.48 -2.49", "C4 | 0.00 -0.86 3.20 | 0.00 0.00 0.00 | 0.00 0.00 | -2.48 -2.49", "C5 | -1.71 -0.05 -1.95 | 0.00 -0.02 0.00 | 0.04 0.00 | -2.86 -2.90", "C6 | 1.71 -0.05 -1.95 | 0.00 -0.01 0.00 | 0.05 0.00 | -2.86 -2.90", "C7 | 0.00 2.93 -1.97 | 0.00 -0.06 0.03 | 0.43 0.00 | -2.46 -2.88", "Si1 | -1.58 3.58 -1.25 | 0.06 0.00 -0.03 | 0.04 0.00 | 2.87 2.88", "Si2 | 0.00 2.71 -3.82 | 0.00 0.00 0.06 | 0.04 0.00 | 2.86 2.86", "Si3 | 1.58 3.59 -1.25 | -0.05 0.00 -0.03 | 0.04 0.00 | 2.87 2.88", "C8 | -3.09 2.69 -1.89 | 0.01 0.00 0.00 | 0.00 0.00 | -2.86 -2.86", "C9 | -1.54 5.36 -1.88 | -0.01 0.01 0.01 | 0.05 0.00 | -2.82 -2.87", "C10 | 1.55 5.37 -1.89 | 0.01 0.01 0.01 | 0.04 0.00 | -2.82 -2.86"]}, "curves_in_HSE06": {"columns": "x | Q in u½Å | the cell's energy in eV above its own minimum, of Mg_Si–V_Si(0) | of Mg_Si–V_Si(-1). Brackets mark a point that the curve leaves out, as one charge's electrons are changing their state there or before it, and a dash one that wasn't obtained.", "points": ["-2.40 | -1.79 | 1.395 | 3.077", "-1.58 | -1.18 | 0.602 | 1.831", "-0.78 | -0.58 | 0.147 | 0.905", "0.00 | 0.00 | 0.000 | 0.294", "0.25 | 0.19 | 0.014 | 0.167", "0.50 | 0.37 | 0.057 | 0.075", "0.75 | 0.56 | 0.125 | 0.019", "1.00 | 0.75 | 0.217 | 0.000", "1.68 | 1.26 | (0.415) | 0.145", "2.38 | 1.78 | – | 0.609", "3.08 | 2.30 | – | 1.410", "3.79 | 2.83 | – | 2.612"]}, "host_crystal": {"primitive_cell_Å": ["3.0779 0.0000 0.0000", "-1.5390 2.6655 0.0000", "0.0000 0.0000 10.0772"], "supercell_matrix": [[0, 4, 0], [2, -1, -1], [-5, -2, 0]], "nearest_image_Å": 12.3, "means_over_directions_in_r²SCAN": {"optical_permittivity": 6.64, "static_permittivity": 10.0, "mean_longitudinal_optical_phonon_meV": 121}, "masses_of_one_band_and_valley_in_HSE06": {"electron": {"density_of_states": 0.35, "harmonic_mean": 0.34}, "hole": {"density_of_states": 1.6, "harmonic_mean": 0.68}}}, "run_times": ["HSE06 relaxation and search for lower electronic states in our DFT code, 3 runs (160 atoms): 22 to 26 s each on one H100.", "HSE06 in our DFT code: both charges' relaxations, the points of both curves, and the searches for lower electronic states (160 atoms): 212 s on one H100.", "HSE06 relaxation of the perfect supercell, and band edges in the primitive cell, in our DFT code (160 atoms): 12 s on one H200.", "HSE06 electron–phonon couplings with the band edges in our DFT code (160 atoms): 111 s on one H100.", "DD-r²SCAN in our DFT code: both charges' relaxations, the points of both curves, and the searches for lower electronic states (160 atoms): 235 s on one H100.", "DD-r²SCAN relaxation of the perfect supercell, and band edges in the primitive cell, in our DFT code (160 atoms): 15 s on one H100.", "HISS in our DFT code: both charges' relaxations, the points of both curves, and the searches for lower electronic states (160 atoms): 240 s on one H100.", "HISS relaxation of the perfect supercell, and band edges in the primitive cell, in our DFT code (160 atoms): 33 s on one H200.", "r²SCAN in our DFT code: both charges' relaxations, the points of both curves, and the searches for lower electronic states (160 atoms): 830 s on 32 vCPUs (Intel Xeon 6975P-C).", "r²SCAN relaxation of the perfect supercell, and band edges in the primitive cell, in our DFT code (160 atoms): 17 s on 32 vCPUs (AMD EPYC)."]}